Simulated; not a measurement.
{"formula": "BaAl4", "space_group": "I4/mmm", "property": "Seebeck coefficient against doping and temperature", "of": {"carriers": "holes"}, "method": {"name": "Boltzmann equation at a constant relaxation time, on HSE06's bands with spin–orbit coupling, as our own script fitted them to its levels and r²SCAN's", "program": "The DFT code and BoltzTraP2 26.3.1", "known_error": "In our tests on five undoped semimetals at 300 K, it had the wrong sign in two, and missed the measured coefficients by 8 to 79 μV/K, while it gave another, Fe₂VAl, a false gap of about 1 eV. In later tests with the DFT code on ScAs and WSi₂, whose bands overlap by over 1 eV, it had the right signs, and missed their small coefficients by up to 7 μV/K. Our only test on a doped crystal whose bands overlap by over 0.1 eV in r²SCAN was Cu₃SbSe₄, which is really a semiconductor, and there it missed measured coefficients by up to 370 μV/K."}, "notes": ["Each mass is that of one parabolic band with as many holes and the same conductivity or Seebeck coefficient. Those are of the holes alone, and count the undoped crystal's own among them.", "The values without an axis are for grains of all orientations side by side.", "While one sign of carrier conducts, the coefficient depends on how the relaxation time changes with energy, and not on its length. The second set of values has scattering in proportion to the density of states, which in doped crystals missed measurements by more, nearly always falling short, and sometimes had the wrong sign. Among undoped semimetals it had the measured sign in CoSi, NbP, NbAs, TaAs and ScAs, but on r²SCAN's bands not in Fe₂VAl.", "Doping only moves the Fermi level in the static crystal's bands, which is crude at 10²¹ per cm³. Phonon drag and polarons are left out, and whether the crystal can be so doped or so heated isn't calculated."], "caution": "Some of these results are doubtful; see the notes after them.", "values": {"seebeck_coefficient_microvolt_per_K": null}, "structure": {"cell": {"a": 4.57, "c": 11.315}, "sites": [["Ba", "2a", 0, 0, 0], ["Al", "4d", 0, 0.5, 0.25], ["Al", "4e", 0, 0, 0.3805]], "relaxed_in": "r²SCAN", "starting_structure": "a calculated one from the Materials Project"}, "ground_state": {"method": "r²SCAN", "program": "dft", "energy_above_hull_meV_per_atom": 0, "magnetic_order": "none"}, "notes_on_the_results": {"notes": ["The interpolation misses further points by about 26 meV, which is more than our check allows. So the figures are only a guide, and aren't counted as this crystal's values.", "The bands are r²SCAN's, corrected by a fit to HSE06's own levels at 80 k-points. Near the edges the fit misses a point that is left out of it by about 10 meV, on average.", "The bands have an overlap of 0.79 eV, against an overlap of 0.73 eV in r²SCAN with spin–orbit coupling. A narrow gap or an overlap can change much with the method, and these results with it.", "Within 0.3 eV of their top, the valence bands have maxima at a point near k = (0, 0, 0.55) (2 valleys) and at a point near k = (0.1, 0, 1) (one valley, 0.15 eV lower). Here k is in the reciprocal axes of the conventional cell. Valleys with a barrier of under 15 meV between them count as one.", "BoltzTraP2 interpolated the bands from 780 k-points that symmetry leaves distinct, and misses further points in and around the overlap by about 26 meV.", "If the real crystal has a gap, even HSE06 may leave it too narrow or closed, since the structure was relaxed without one, which can move the bonds that set it.", "The undoped crystal's own electrons and holes change the coefficient by 10 μV/K or more up to 10²¹ per cm³ at 300 K, up to 10²¹ at 600 K and up to 10²¹ at 900 K, and the second set's often at heavier doping and lower temperature too. Those values, of which some even have their sign reversed, hang on the overlap, and on giving electrons and holes the same relaxation time.", "The undoped values hang on the overlap, and the coefficient above all on the assumption that electrons and holes have the same relaxation time.", "The highest power factor is sought among the dopings of 10¹⁷ to 10²¹ per cm³ that give the coefficient the carriers' own sign, and leave the Fermi level within 0.5 eV of the overlap. At 300, 600 and 900 K it is still rising at one of those limits. At 300, 600 and 900 K its coefficient is under 100 μV/K in size, so the carriers' own conduction of heat would leave a poor thermoelectric."]}, "run_times": {"this_property": ["r²SCAN+SOC single point with band energies, 7 runs (5 atoms, 512 k-points): from 7 s (bands at 12 k-points) to 20 s (bands at 260 k-points) on 16 vCPUs (AMD EPYC), summing to 85 s.", "Gaussian-process model of a hybrid's correction to the bands, 4 runs: 2 to 3 s each on 4 vCPUs (AMD EPYC), summing to 10 s.", "HSE06+SOC single point with band energies, 3 runs (5 atoms, 75 k-points, light settings): from 3.5 min (bands at 20 k-points) to 4.4 min (bands at 28 k-points) on 16 vCPUs (AMD EPYC), summing to 12 min.", "BoltzTraP2, band interpolation and Boltzmann transport (5 atoms, 7 bands, 780 irreducible k-points): 30 s on 4 vCPUs (AMD EPYC).", "BoltzTraP2, band interpolation and search for valleys (5 atoms, 7 bands, 780 irreducible k-points): 28 s on 4 vCPUs (AMD EPYC).", "Together these used 3.6 vCPU-hours."]}}